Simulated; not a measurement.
{"material": "P6₃/mmc Tc(0001) on Pm-3m Pd₃Sn(111)", "family": "joints between two conductors", "design": {"substrate": "Pd3Sn", "film": "Tc", "fit": 1}, "method": "One abrupt interface between two stoichiometric slabs in vacuum, at 0 K, with the film strained to the substrate. Each crystal was relaxed beforehand in r²SCAN+rVV10 in VASP. The learned potential PET-MAD ranked its faces and endings, and with D3 chose the arrangement, and but for a ferromagnet set the film's thinning and inner displacements and each slab's far face, which DFT holds as they are. r²SCAN+rVV10 in our DFT code (PAW, 480 eV, dipole correction) relaxed up to 6 Å on each side of the interface, and the same atoms of each slab alone, for up to three pairs of endings. The values are those of the pair with the highest work of separation less what its two cuts cost in the potential.", "check_against_measurements": {"summary": "The works were compared with published values for 30 pairs. The 6 pairs of solid elements, whose values rest on estimated surface energies, were 0.27 J/m² off (root mean square), but the 24 of a metal on a carbide, nitride or boride, mostly measured as liquid drops and then raised by 28% (the median by which the solid metals' calculated surface energies exceed their liquids' measured surface tensions), were 1.3 J/m² too high on average, and their differences hardly beat predicting none (1.15 against 1.26 J/m²). The work functions of 41 faces, nearly all of elements, were 0.31 eV off, and 0.11 eV too low on average. Works between other compounds, and the distance, are unchecked. About a fifth of the library was added after this comparison: most of its magnets, ordered alloys and semimetals, every crystal of over 24 atoms, and those with Pr, Nd or a noble gas.", "properties": {"work of separation": {"bar": "missed, with an error in a change of 1.18 J/m², against a bar of 0.45 and 1.44 for predicting no change", "least_change_taken_as_resolved": "1.45 J/m²"}, "contact potential": {"bar": "missed, with an error in a change of 0.41 eV, against a bar of 0.30 and 0.82 for predicting no change", "least_change_taken_as_resolved": "0.45 eV"}}}, "warnings": ["Nothing tests whether the two crystals would react, or whether this interface could be grown. Other faces, endings or oxygen contents can give very different values."], "substrate": {"formula": "Pd3Sn", "space_group": "Pm-3m", "lattice_lengths_A": [3.993, 3.993, 3.993], "face": "(111)", "cells_in_the_ending": 1, "outer_planes_before_relaxing": "Pd₃Sn, Pd₃Sn at 2.3 Å", "bare_work_function_eV": 4.73}, "film": {"formula": "Tc", "space_group": "P6_3/mmc", "lattice_lengths_A": [2.733, 2.733, 4.377], "face": "(0001)", "cells_in_the_ending": 1, "outer_planes_before_relaxing": "Tc, Tc at 2.2 Å", "bare_work_function_eV": 4.65}, "fit": "4 cells of Tc(0001) on 1 of Pd₃Sn(111), with [2-1-10] along [10-1], in 27.6 Å² and 44 atoms; the film is strained by +3.3% and +3.3% in the plane and −1.9% along its normal", "values": {"work_of_separation_J_per_m2": 3.96, "shortest_distance_across_A": 2.75, "contact_potential_eV": -0.09}, "standard_errors": {}, "definitions": {"work_of_separation_J_per_m2": "The energy to part the interface into two relaxed slabs, with the film still strained.", "shortest_distance_across_A": "The shortest distance between an atom of the substrate and one of the film.", "contact_potential_eV": "The film's work function less the substrate's, on the bare faces that join."}, "search": ["the learned potential PET-MAD, with D3's dispersion, relaxed 32 placings, and has a work of separation of 4.44 J/m² for this one", "Pd₃Sn ends, before relaxing and in one cell of its face, in Pd₃Sn, Pd₃Sn at 2.3 Å", "Tc ends, before relaxing and in one cell of its face, in Tc, Tc at 2.2 Å"], "other_endings": [], "bonding": "shortest distance across 2.75 Å (Tc–Pd, the film's atom first); contacts within 1.17 times their covalent radii and 0.7 Å of both atoms' shortest: Tc–Pd 32.6 per nm² at 2.75–2.80 Å, Tc–Sn 10.9 per nm² at 2.88–2.89 Å", "structure": {"cell_A": [[5.647, 0.0, 0.0], [-2.824, 4.89, 0.0], [0.0, 0.0, 35.84]], "symbols": "Pd Pd Pd Sn Pd Pd Pd Sn Pd Pd Pd Sn Pd Pd Pd Sn Pd Pd Pd Sn Tc Tc Tc Tc Tc Tc Tc Tc Tc Tc Tc Tc Tc Tc Tc Tc Tc Tc Tc Tc Tc Tc Tc Tc", "substrate_atoms": 20, "positions_from_the_learned_potential_A": [[4.24, 0.81, 6.99], [2.82, 3.26, 6.98], [1.41, 0.81, 6.98], [-0.0, 3.26, 6.89], [1.4, 2.45, 9.23], [-0.0, 4.89, 9.24], [-1.41, 2.45, 9.24], [-2.82, 4.89, 9.21], [-1.41, 4.08, 11.52], [-0.0, 1.63, 11.52], [1.41, 4.08, 11.52], [2.82, 1.63, 11.52], [4.23, 0.82, 13.81], [2.82, 3.25, 13.81], [1.42, 0.82, 13.81], [-0.0, 3.26, 13.82], [1.42, 2.44, 16.15], [2.82, 0.01, 16.15], [4.23, 2.44, 16.14], [0.0, 0.0, 16.05], [4.23, 2.45, 28.95], [2.82, 1.63, 26.93], [4.23, 2.44, 24.76], [2.81, 1.63, 22.65], [-1.41, 2.45, 20.48], [2.84, 1.63, 18.43], [1.41, 2.45, 28.95], [-0.0, 1.63, 26.93], [1.4, 2.44, 24.76], [-0.0, 1.63, 22.66], [1.41, 2.44, 20.47], [-0.02, 1.62, 18.42], [5.64, 0.0, 28.95], [1.41, 4.08, 26.93], [2.82, 4.89, 24.76], [1.41, 4.07, 22.66], [2.82, 4.89, 20.47], [1.42, 4.09, 18.42], [2.82, 0.0, 28.95], [-1.42, 4.08, 26.93], [-0.01, 4.89, 24.76], [-1.42, 4.08, 22.66], [-0.0, 4.88, 20.47], [-1.43, 4.07, 18.42]], "relaxed_positions_A": [[4.24, 0.81, 6.99], [2.82, 3.26, 6.98], [1.41, 0.81, 6.98], [-0.0, 3.26, 6.89], [1.4, 2.45, 9.23], [-0.0, 4.89, 9.24], [-1.41, 2.45, 9.24], [-2.82, 4.89, 9.21], [-1.41, 4.08, 11.52], [0.0, 1.63, 11.52], [1.41, 4.08, 11.52], [2.82, 1.63, 11.52], [4.23, 0.81, 13.82], [2.83, 3.26, 13.82], [1.42, 0.81, 13.82], [0.0, 3.26, 13.8], [1.42, 2.44, 16.15], [2.82, 0.01, 16.15], [4.22, 2.44, 16.15], [-0.01, 0.0, 16.05], [4.23, 2.46, 28.92], [2.81, 1.64, 26.9], [4.22, 2.45, 24.73], [2.81, 1.63, 22.67], [-1.4, 2.45, 20.44], [2.83, 1.63, 18.37], [1.4, 2.46, 28.92], [-0.01, 1.64, 26.9], [1.4, 2.45, 24.73], [-0.01, 1.64, 22.68], [1.4, 2.45, 20.43], [-0.01, 1.64, 18.42], [5.64, 0.01, 28.92], [1.4, 4.09, 26.9], [2.81, 4.9, 24.73], [1.4, 4.08, 22.68], [2.81, 4.89, 20.42], [1.4, 4.07, 18.42], [2.81, 0.01, 28.92], [-1.42, 4.09, 26.9], [-0.01, 4.9, 24.73], [-1.44, 4.09, 22.67], [-0.0, 4.88, 20.43], [-1.41, 4.07, 18.43]], "largest_force_eV_per_A": 0.059}, "run_times": ["structure search with the learned potential PET-MAD and D3 (44 atoms): 104 s on 16 vCPUs (AMD EPYC).", "r²SCAN+rVV10 relaxation of a slab in our DFT code, 3 runs (20 to 44 atoms): 27 to 162 s each on 16 vCPUs (AMD EPYC).", "r²SCAN+rVV10 single point of a slab in our DFT code, 3 runs (20 to 44 atoms): 17 to 134 s each on 16 vCPUs (AMD EPYC)."]}